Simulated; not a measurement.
{"formula": "CsZnAuS2", "space_group": "Cmme", "property": "Mössbauer parameters", "of": {"nucleus": "197Au"}, "method": {"name": "r²SCAN+rVV10", "program": "dft", "known_error": "Those of linear gold(I) were 11 to 38% too small, and those of square-planar gold(III) up to 1.9 mm/s off, most of all where the measured one is near zero."}, "notes": ["Spin–orbit coupling is left out, which can move the gradients at and beside Au. In our tests it moved some heavy elements' by next to nothing, and Bi's in Bi₂Se₃ by over half.", "The remaining notes are on the crystal's structure and ground state.", "The gap in r²SCAN+rVV10 is typically 20 to 30% too narrow, by our tests.", "With spin–orbit coupling a gap in r²SCAN+rVV10 is usually too narrow, so it needn't be nearer the real one than the gap without."], "structure": {"cell": {"a": 6.083, "b": 13.273, "c": 6.344}, "sites": [["Cs", "4g", 0, 0.25, 0.2669], ["Zn", "4a", 0.25, 0, 0], ["Au", "4d", 0, 0, 0.5], ["S", "8m", 0, 0.0992, 0.8027]], "relaxed_in": "r²SCAN+rVV10", "starting_structure": "a calculated one, made by putting other elements into a structure from the Materials Project or the Crystallography Open Database and relaxing it with the learned potential PET-OMat"}, "values": {"sites": {"Au": {"isomer_shift_mm_per_s": null, "quadrupole_splitting_mm_per_s": -5.59, "Vzz_1e21_V_per_m2": -49.9, "asymmetry": 0.59, "Vzz_axis": "towards a neighbouring S"}}}, "ground_state": {"method": "r²SCAN+rVV10", "program": "dft", "energy_above_hull_meV_per_atom": 0, "magnetic_order": "none"}, "notes_on_the_results": {"notes": ["The parameters are for atoms at rest. Velocities are for the γ ray of 77.3 keV. The splitting has the sign of eQVzz, for the ground level's tabulated quadrupole moment Q of +547 mb (Stone, IAEA, INDC(NDS)-0833, 2021).", "At Au the isomer shift comes out as +2.39 mm/s.", "By Löwdin's projections in the DFT code, Au's d orbitals hold 9.67 electrons, and dxy + dx²−y² − (dxz + dyz)/2 − dz² is +0.22, with z along the axis of Vzz. These counts move charge from anions to cations, so they compare only between sites with like neighbours, and to about 0.03 electron. A positive imbalance makes Vzz more positive, but uneven p orbitals, which aren't counted, often outweigh it.", "The isomer shift is against a source in Pt, from the density at the nucleus by a straight line that is fitted to the measured shifts of 12 sites. It misses those by nearly a fifth of their range, so the shift isn't given as a value."]}, "run_times": {"this_property": ["r²SCAN+rVV10 single point with electric field gradients (10 atoms, 144 k-points): 19 s on 4 vCPUs (Intel Xeon).", "r²SCAN+rVV10 single point (10 atoms, 144 k-points): 18 s on 4 vCPUs (AMD EPYC).", "Together these used 2.5 vCPU-minutes."]}}